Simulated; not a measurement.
{"material": "Zn(0001) on NaCl(001) (rock salt structure)", "family": "metal films on oxides and halides", "design": {"metal": "Zn(0001)", "substrate": "NaCl(001)"}, "interface": "Zn(0001) on NaCl(001) (rock salt structure)", "metal_structure": "hcp", "model": "A clean film on a clean face, at 0 K. It is strained to a common cell with at least six of its atoms to a layer, and never to a smaller one or a multiple of that, even where the two lattices match, so it usually meets the face at many different sites. The work of adhesion is the work to part them, or twice the metal's surface energy if that is less. The contact angle follows from it by the Young–Dupré equation.", "method": "r²SCAN+rVV10 with PAW, in the DFT code. The learned potential PET-MAD searched for the face's reconstruction and the film's placing, and DFT relaxed the lowest that it found, with the ceramic's lower half held and the film's outer layers rigid. There is no dipole correction. Each material's crystal, the ceramic's surface energy and the metal's were calculated once beforehand, and aren't among this design's timed runs. The crystals are from the DFT code, and a surface energy whose method isn't given above is from the DFT code.", "check_against_measurements": {"summary": "The work of adhesion was compared with published wetting, mostly read at second hand (Harding 1970, Ogino 1973, Li 1992, Gladkikh 2015, and others). Nearly all is of liquid drops, whose works were divided by 0.78, the median ratio of the liquids' measured tensions to the calculated surface energies. On 46 pairs, changes were 0.73 J/m² off, against 0.84 for predicting none, but changes of substrate alone were no better than predicting none, and Fe, Co and Ni on silica came out about 1 J/m² too low. So the least change is supported only for a change of metal. A single contact angle, fitted to all pairs, does better, at 0.60. Pairs that reacted in the laboratory were left out, though some are allowed here, such as Ti on MgO. The angle was not scored, and the height and the barrier are unchecked. Three pairs that were found later, on Y₂O₃ and BaTiO₃, were missed by 0.4 to 0.6 J/m², and leave those figures nearly as they are. Only 16 of the listed crystals were compared, so the rest are unchecked, as are films of Sb, Bi and compounds.", "properties": {"work of adhesion": {"bar": "missed, with an error in a change of 0.73 J/m² where at most 0.45 was allowed, and 73% of signs right where 80% were needed", "least_change_taken_as_resolved": "0.8 J/m²"}}, "failed": {"a work of adhesion's change between two substrates": "an error in a change of 0.68 J/m², against a bar of 0.45 and 0.60 for predicting no change"}}, "work_of_adhesion_J_per_m2": 0.29, "work_to_part_J_per_m2": 0.29, "work_to_part_before_sides_relax_J_per_m2": 0.31, "work_to_part_by_PET_MAD_J_per_m2": 0.17, "given_back_as_sides_relax_J_per_m2": {"film": 0.02, "ceramic": 0.0}, "contact_angle_degrees": 120, "metal_surface_energy_J_per_m2": 0.58, "ceramic_surface_energy_mean_of_both_faces_J_per_m2": 0.27, "first_layer_above_highest_ceramic_atom_angstrom": 3.27, "first_layer_to_nearest_ceramic_atom": {"Zn–Na": {"least_angstrom": 3.48, "mean_angstrom": 3.73, "film_atoms": 21, "film_atoms_near_the_least": 14, "near_means_within_angstrom": 0.35}, "Zn–Cl": {"least_angstrom": 3.03, "mean_angstrom": 3.65, "film_atoms": 21, "film_atoms_near_the_least": 4, "near_means_within_angstrom": 0.35}}, "in_the_top_angstrom_of_a_cell_of_the_bare_face": "1 Cl and 1 Na", "area_angstrom2": 124.0, "film_principal_strains": [0.0026, -0.0076], "angle_as_laid_between_film_shortest_in_plane_bond_and_face_shortest_repeat_degrees": 0.0, "k_mesh": [3, 2, 1], "electron_barrier_with_HSE06_edges_eV": 3.04, "ceramic_HSE06_gap_on_its_mesh_eV": 6.65, "barrier_range_over_the_middle_atoms_eV": 0.1, "barrier_definition": "The bulk's HSE06 conduction edge, lined up on the electrostatic potential at the slab's middle atoms, less the slab's r²SCAN+rVV10 Fermi level. The range is the span of those atoms' line-ups. That span is between single sites of a thin, relaxed slab, and isn't the mean's error. In 173 test designs the innermost atoms alone moved the mean by at most about 0.25 eV.", "structure_relaxed_by_PET_MAD": {"cell_angstrom": [[-7.873, 0.0, 0.0], [-3.937, -15.746, 0.0], [0.0, 0.0, 27.159]], "elements": ["Na", "Na", "Na", "Na", "Na", "Na", "Na", "Na", "Cl", "Cl", "Cl", "Cl", "Cl", "Cl", "Cl", "Cl", "Na", "Na", "Na", "Na", "Na", "Na", "Na", "Na", "Cl", "Cl", "Cl", "Cl", "Cl", "Cl", "Cl", "Cl", "Na", "Na", "Na", "Na", "Na", "Na", "Na", "Na", "Cl", "Cl", "Cl", "Cl", "Cl", "Cl", "Cl", "Cl", "Zn", "Zn", "Zn", "Zn", "Zn", "Zn", "Zn", "Zn", "Zn", "Zn", "Zn", "Zn", "Zn", "Zn", "Zn", "Zn", "Zn", "Zn", "Zn", "Zn", "Zn", "Zn", "Zn", "Zn", "Zn", "Zn", "Zn", "Zn", "Zn", "Zn", "Zn", "Zn", "Zn", "Zn", "Zn", "Zn", "Zn", "Zn", "Zn", "Zn", "Zn", "Zn", "Zn", "Zn", "Zn", "Zn", "Zn", "Zn", "Zn", "Zn", "Zn", "Zn", "Zn", "Zn", "Zn", "Zn", "Zn", "Zn", "Zn", "Zn", "Zn", "Zn", "Zn", "Zn", "Zn", "Zn", "Zn", "Zn", "Zn", "Zn", "Zn", "Zn", "Zn", "Zn", "Zn", "Zn", "Zn", "Zn", "Zn", "Zn", "Zn", "Zn", "Zn", "Zn"], "positions_angstrom": [[-5.903, -9.841, 5.595], [-5.903, -5.904, 5.595], [-5.903, -1.968, 5.595], [-9.84, -9.841, 5.595], [-1.966, -5.904, 5.595], [-1.966, -1.968, 5.595], [-5.903, -13.778, 5.595], [-9.84, -13.778, 5.595], [-7.872, -11.81, 5.5], [-7.872, -7.873, 5.5], [-7.872, -3.936, 5.5], [-3.935, -11.81, 5.5], [-3.935, -7.873, 5.5], [-3.935, -3.936, 5.5], [-3.935, 0.0, 5.5], [-7.872, 0.0, 5.5], [-7.873, -11.81, 8.342], [-7.873, -7.873, 8.342], [-7.873, -3.937, 8.342], [-3.937, -11.81, 8.342], [-3.937, -7.873, 8.342], [-3.937, -3.937, 8.342], [-3.937, 0.0, 8.342], [0.0, 0.0, 8.342], [-5.905, -9.842, 8.342], [-5.905, -5.905, 8.342], [-5.905, -1.968, 8.342], [-9.842, -9.842, 8.342], [-1.968, -5.905, 8.342], [-1.968, -1.968, 8.342], [-5.905, -13.778, 8.342], [-9.842, -13.778, 8.342], [-5.906, -9.845, 11.109], [-5.881, -5.938, 11.118], [-5.871, -1.965, 11.132], [-9.844, -9.843, 11.108], [-1.993, -5.937, 11.122], [-2.004, -1.965, 11.136], [-5.926, -13.745, 11.122], [-9.82, -13.744, 11.117], [-7.874, -11.797, 11.152], [-7.872, -7.886, 11.193], [-7.87, -3.95, 11.243], [-3.936, -11.795, 11.187], [-3.937, -7.886, 11.149], [-3.938, -3.943, 11.15], [-7.875, -15.734, 11.151], [-11.807, -15.727, 11.24], [-11.773, -19.927, 14.01], [-13.073, -22.173, 14.534], [-14.388, -24.443, 14.469], [-9.148, -10.943, 14.47], [-10.467, -13.217, 14.528], [-11.773, -15.467, 14.023], [-13.069, -17.697, 14.562], [-14.378, -19.936, 14.447], [-15.707, -22.189, 14.477], [-17.026, -24.443, 14.462], [-11.771, -10.965, 14.232], [-13.074, -13.217, 14.53], [-14.379, -15.453, 14.45], [-15.707, -17.697, 14.513], [-17.037, -19.936, 14.428], [-18.342, -22.173, 14.532], [-11.771, -24.425, 14.203], [-14.393, -10.943, 14.477], [-15.707, -13.204, 14.462], [-9.163, -15.453, 14.433], [-10.473, -17.697, 14.561], [-11.761, -18.456, 16.887], [-13.065, -20.692, 16.93], [-14.384, -22.948, 16.911], [-13.072, -25.193, 16.915], [-10.453, -11.691, 16.901], [-11.76, -13.957, 16.897], [-13.064, -16.189, 16.918], [-14.38, -18.45, 16.919], [-15.698, -20.696, 16.876], [-17.012, -22.948, 16.904], [-15.697, -25.204, 16.873], [-13.067, -11.691, 16.897], [-14.38, -13.948, 16.921], [-15.698, -16.192, 16.874], [-17.015, -18.451, 16.914], [-10.456, -20.692, 16.93], [-11.761, -22.951, 16.851], [-18.322, -25.193, 16.92], [-15.697, -11.691, 16.854], [-9.142, -13.949, 16.915], [-10.456, -16.189, 16.919], [-11.76, -19.944, 19.288], [-13.072, -22.194, 19.288], [-14.384, -24.443, 19.288], [-9.135, -10.946, 19.288], [-10.448, -13.196, 19.288], [-11.76, -15.445, 19.288], [-13.072, -17.695, 19.288], [-14.384, -19.944, 19.288], [-15.696, -22.194, 19.288], [-17.008, -24.443, 19.288], [-11.76, -10.946, 19.288], [-13.072, -13.196, 19.288], [-14.384, -15.445, 19.288], [-15.696, -17.695, 19.288], [-17.008, -19.944, 19.288], [-18.321, -22.194, 19.288], [-11.76, -24.443, 19.288], [-14.384, -10.946, 19.288], [-15.696, -13.196, 19.288], [-9.135, -15.445, 19.288], [-10.448, -17.695, 19.288], [-11.76, -18.445, 21.659], [-13.072, -20.694, 21.659], [-14.384, -22.944, 21.659], [-13.072, -25.193, 21.659], [-10.448, -11.696, 21.659], [-11.76, -13.946, 21.659], [-13.072, -16.195, 21.659], [-14.384, -18.445, 21.659], [-15.696, -20.694, 21.659], [-17.008, -22.944, 21.659], [-15.696, -25.193, 21.659], [-13.072, -11.696, 21.659], [-14.384, -13.946, 21.659], [-15.696, -16.195, 21.659], [-17.008, -18.445, 21.659], [-10.448, -20.694, 21.659], [-11.76, -22.944, 21.659], [-18.321, -25.193, 21.659], [-15.696, -11.696, 21.659], [-9.135, -13.946, 21.659], [-10.448, -16.195, 21.659]]}, "structure_relaxed_by_DFT": {"cell_angstrom": [[-7.873, 0.0, 0.0], [-3.937, -15.746, 0.0], [0.0, 0.0, 27.159]], "elements": ["Na", "Na", "Na", "Na", "Na", "Na", "Na", "Na", "Cl", "Cl", "Cl", "Cl", "Cl", "Cl", "Cl", "Cl", "Na", "Na", "Na", "Na", "Na", "Na", "Na", "Na", "Cl", "Cl", "Cl", "Cl", "Cl", "Cl", "Cl", "Cl", "Na", "Na", "Na", "Na", "Na", "Na", "Na", "Na", "Cl", "Cl", "Cl", "Cl", "Cl", "Cl", "Cl", "Cl", "Zn", "Zn", "Zn", "Zn", "Zn", "Zn", "Zn", "Zn", "Zn", "Zn", "Zn", "Zn", "Zn", "Zn", "Zn", "Zn", "Zn", "Zn", "Zn", "Zn", "Zn", "Zn", "Zn", "Zn", "Zn", "Zn", "Zn", "Zn", "Zn", "Zn", "Zn", "Zn", "Zn", "Zn", "Zn", "Zn", "Zn", "Zn", "Zn", "Zn", "Zn", "Zn", "Zn", "Zn", "Zn", "Zn", "Zn", "Zn", "Zn", "Zn", "Zn", "Zn", "Zn", "Zn", "Zn", "Zn", "Zn", "Zn", "Zn", "Zn", "Zn", "Zn", "Zn", "Zn", "Zn", "Zn", "Zn", "Zn", "Zn", "Zn", "Zn", "Zn", "Zn", "Zn", "Zn", "Zn", "Zn", "Zn", "Zn", "Zn", "Zn", "Zn", "Zn", "Zn"], "positions_angstrom": [[-5.903, -9.841, 5.595], [-5.903, -5.904, 5.595], [-5.903, -1.968, 5.595], [-9.84, -9.841, 5.595], [-1.966, -5.904, 5.595], [-1.966, -1.968, 5.595], [-5.903, -13.778, 5.595], [-9.84, -13.778, 5.595], [-7.872, -11.81, 5.5], [-7.872, -7.873, 5.5], [-7.872, -3.936, 5.5], [-3.935, -11.81, 5.5], [-3.935, -7.873, 5.5], [-3.935, -3.936, 5.5], [-3.935, 0.0, 5.5], [-7.872, 0.0, 5.5], [-7.873, -11.81, 8.342], [-7.873, -7.873, 8.342], [-7.873, -3.937, 8.342], [-3.937, -11.81, 8.342], [-3.937, -7.873, 8.342], [-3.937, -3.937, 8.342], [-3.937, 0.0, 8.342], [0.0, 0.0, 8.342], [-5.905, -9.842, 8.342], [-5.905, -5.905, 8.342], [-5.905, -1.968, 8.342], [-9.842, -9.842, 8.342], [-1.968, -5.905, 8.342], [-1.968, -1.968, 8.342], [-5.905, -13.778, 8.342], [-9.842, -13.778, 8.342], [-5.905, -9.84, 11.102], [-5.892, -5.92, 11.109], [-5.887, -1.967, 11.118], [-9.838, -9.84, 11.103], [-1.977, -5.92, 11.109], [-1.982, -1.967, 11.12], [-5.913, -13.762, 11.11], [-9.83, -13.762, 11.109], [-7.872, -11.805, 11.122], [-7.871, -7.877, 11.134], [-7.87, -3.942, 11.174], [-3.934, -11.802, 11.135], [-3.935, -7.878, 11.12], [-3.936, -3.942, 11.12], [-7.872, -15.74, 11.12], [-11.806, -15.739, 11.171], [-11.764, -19.947, 14.192], [-13.073, -22.196, 14.512], [-14.388, -24.453, 14.476], [-9.139, -10.957, 14.472], [-10.455, -13.214, 14.52], [-11.764, -15.462, 14.206], [-13.072, -17.705, 14.533], [-14.388, -19.951, 14.438], [-15.7, -22.203, 14.45], [-17.012, -24.452, 14.47], [-11.763, -10.964, 14.349], [-13.072, -13.213, 14.516], [-14.388, -15.458, 14.44], [-15.7, -17.704, 14.481], [-17.012, -19.951, 14.427], [-18.327, -22.195, 14.515], [-11.763, -24.447, 14.375], [-14.387, -10.957, 14.478], [-15.7, -13.206, 14.452], [-9.139, -15.458, 14.43], [-10.456, -17.706, 14.536], [-11.765, -18.453, 16.89], [-13.072, -20.691, 16.905], [-14.39, -22.944, 16.911], [-13.076, -25.194, 16.91], [-10.456, -11.694, 16.906], [-11.765, -13.956, 16.897], [-13.072, -16.191, 16.902], [-14.387, -18.449, 16.911], [-15.702, -20.696, 16.894], [-17.013, -22.944, 16.908], [-15.702, -25.199, 16.893], [-13.074, -11.694, 16.903], [-14.388, -13.951, 16.912], [-15.702, -16.197, 16.896], [-17.015, -18.45, 16.909], [-10.457, -20.69, 16.906], [-11.765, -22.946, 16.887], [-18.328, -25.194, 16.912], [-15.702, -11.699, 16.892], [-9.141, -13.952, 16.91], [-10.457, -16.191, 16.903], [-11.764, -19.94, 19.264], [-13.076, -22.19, 19.264], [-14.388, -24.439, 19.264], [-9.14, -10.942, 19.264], [-10.452, -13.192, 19.264], [-11.764, -15.442, 19.264], [-13.076, -17.691, 19.264], [-14.388, -19.94, 19.264], [-15.701, -22.19, 19.264], [-17.013, -24.439, 19.264], [-11.764, -10.942, 19.264], [-13.076, -13.192, 19.264], [-14.388, -15.442, 19.264], [-15.701, -17.691, 19.264], [-17.013, -19.94, 19.264], [-18.325, -22.19, 19.264], [-11.764, -24.439, 19.264], [-14.388, -10.942, 19.264], [-15.701, -13.192, 19.264], [-9.14, -15.442, 19.264], [-10.452, -17.691, 19.264], [-11.764, -18.441, 21.634], [-13.076, -20.69, 21.634], [-14.388, -22.94, 21.634], [-13.076, -25.189, 21.634], [-10.452, -11.692, 21.634], [-11.764, -13.942, 21.634], [-13.076, -16.191, 21.634], [-14.388, -18.441, 21.634], [-15.701, -20.69, 21.634], [-17.013, -22.94, 21.634], [-15.701, -25.189, 21.634], [-13.076, -11.692, 21.634], [-14.388, -13.942, 21.634], [-15.701, -16.191, 21.634], [-17.013, -18.441, 21.634], [-10.452, -20.69, 21.634], [-11.764, -22.94, 21.634], [-18.325, -25.189, 21.634], [-15.701, -11.692, 21.634], [-9.14, -13.942, 21.634], [-10.452, -16.191, 21.634]]}, "run_times": ["search of a film's placings with PET-MAD (132 atoms): 82 s on 16 vCPUs (AMD EPYC).", "r²SCAN+rVV10 relaxation of a slab, 5 runs (48 to 132 atoms): 24 to 265 s each on 16 vCPUs (AMD EPYC).", "r²SCAN+rVV10 relaxation of a joined cell (132 atoms): 140 s on 16 vCPUs (AMD EPYC).", "r²SCAN+rVV10 relaxation of a bare slab, 2 runs (48 atoms): 22 to 23 s each on 16 vCPUs (AMD EPYC).", "r²SCAN+rVV10 relaxation of a bare film in the DFT code, 2 runs (84 atoms): 104 to 153 s each on 16 vCPUs (AMD EPYC).", "r²SCAN+rVV10 single point of a crystal (2 atoms): 5 s on 16 vCPUs (Intel Xeon).", "HSE06 single point of a crystal (2 atoms): 12 s on 16 vCPUs (Intel Xeon).", "r²SCAN+rVV10 single point of a joined cell (132 atoms): 43 s on 16 vCPUs (AMD EPYC)."]}